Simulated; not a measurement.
{"formula": "Al4C2SeS", "space_group": "I-4", "property": "point defect", "of": {"defect": "C on S's site"}, "method": {"name": "HSE06 supercell at one k-point, with the atoms held where r²SCAN left them after a search in PBEsol, and corrected for its size", "program": "VASP 6.6.1, with our DFT code for the band gap and the permittivities, and pydefect 0.10.1 for the correction", "known_error": "This sort of defect wasn't checked systematically, but donors' levels deeper than 0.1 eV were 0.3 eV from measured ones on average, and anion vacancies' 0.5 eV."}, "notes": ["Charges from +4 to −2 were calculated, in a supercell of 64 atoms whose images lie 10.2 Å apart. There, at one mean-value k-point, away from Γ, VASP relaxed 23 defect structures with PBEsol, and then, with r²SCAN, the best at each charge that the defect held. A relaxation stops, often at its first step in the second functional, once it is predicted to gain under 4 meV more in the first or 8 meV in the second, and that gain is counted. One that runs out of steps may have up to 50 meV left. The size correction (after Kumagai and Oba) uses a static permittivity of 9.1 to 10.9 by axis.", "Only the nearest neighbours are listed, so longer bonds may be left out.", "The remaining notes are on the crystal's structure and ground state.", "The gap in r²SCAN is typically 20 to 30% too narrow, by our tests."], "caution": "Some of these results are doubtful; see the notes after them.", "structure": {"cell": {"a": 5.099, "c": 9.741}, "sites": [["Al", "8g", 0.1685, 0.2448, 0.1273], ["C", "2a", 0, 0, 0], ["C", "2c", 0, 0.5, 0.25], ["Se", "2b", 0, 0, 0.5], ["S", "2d", 0, 0.5, 0.75]], "relaxed_in": "r²SCAN", "starting_structure": "a calculated one from the Open Quantum Materials Database"}, "values": {"host_band_gap_eV": 2.29, "stable_charges": [0, -1, -2], "transition_levels": [{"charges": "0/-1", "above_valence_band_eV": 0.29, "below_conduction_band_eV": 2.0}, {"charges": "-1/-2", "above_valence_band_eV": 1.41, "below_conduction_band_eV": 0.88}]}, "ground_state": {"method": "r²SCAN", "program": "our DFT code", "energy_above_hull_meV_per_atom": 8, "magnetic_order": "none"}, "notes_on_the_results": {"notes": ["VASP then ran HSE06 on five of the defect's structures and on the perfect cell, with the atoms held. Those are the states that were stable in r²SCAN or might become so, and the hybrid hasn't tested any other charge. The valence-band top is the perfect cell's highest level, moved by r²SCAN's step from its k-point to the true top, and the gap of 2.3 eV is HSE06's by our DFT code.", "A carrier is widely spread in the hybrid. In so small a cell its exchange with itself and the size correction then make its level too deep, so that isn't settled.", "A charge of +1 isn't counted, since its last carriers are probably the band's own, which only so small a cell holds near the defect.", "As the Fermi level rises through the gap, the defect's charge seems to go from +1 to 0, then −1, then −2. (+1/0) isn't settled, and came out 0.05 eV above the valence-band top and 2.24 eV below the conduction-band bottom. (0/−1) lies 0.29 eV above the valence-band top and 2.00 eV below the conduction-band bottom. (−1/−2) lies 1.41 eV above the valence-band top and 0.88 eV below the conduction-band bottom.", "Counting from the valence-band top, the study from r²SCAN's energies, in the same gap, has (0/−1) at 0.32 eV; (−1/−2) at 1.56 eV.", "At a charge of −2, it has 4 Al at 2.03 Å, where S had 4 Al at 2.42 Å. At a charge of −1, with one unpaired electron and 62% of the atoms' spin on one C, it has 4 Al at 2.12 Å, where S had 4 Al at 2.42 Å. At a charge of 0, it has 3 Al at 2.05 to 2.09 Å, where S had 4 Al at 2.42 Å (of which 1 Al is now 3.03 Å away), and lies 0.4 Å off the site. At a charge of +1, with one unpaired electron and 55% of the atoms' spin on six C and two Se, it has 3 Al at 2.05 to 2.12 Å, where S had 4 Al at 2.42 Å (of which 1 Al is now 2.97 Å away), and lies 0.4 Å off the site.", "At a charge of +1 a carrier has a wide orbital, which in so small a cell gains up to 0.13 eV too much by exchange with itself, so it may be bound that much less."]}, "run_times": {"this_property": ["Our DFT code, r²SCAN single point (8 atoms, 75 k-points): 5 s on 4 vCPUs (AMD EPYC).", "Our DFT code, HSE06 single point with band energies (8 atoms, 75 k-points, bands at 2 k-points): 40 s on 16 vCPUs (AMD EPYC).", "Our DFT code, r²SCAN single point with band energies (8 atoms, 128 k-points, bands at 4 k-points): 7 s on 4 vCPUs (AMD EPYC).", "Our DFT code, r²SCAN DFPT Γ-point phonons, permittivity and Born charges with their ground state (8 atoms, 128 k-points, further k-points of its own for the field's response): 23 s on 16 vCPUs (AMD EPYC).", "pydefect, finite-size charge corrections, 29 runs: 2 to 3 s each on 4 vCPUs, summing to 65 s.", "Its runs, timed or not, include those on the perfect crystal, and the semilocal search for the defect's structures."]}}